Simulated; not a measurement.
{"formula": "CdCO3", "space_group": "R-3c", "property": "the elastic constants, and the bulk, shear and Young's moduli", "method": {"name": "small strains, starting from the crystal as relaxed in RPBE", "program": "our DFT code", "run_in": "RPBE", "as_run": ["Our DFT code strained the relaxed crystal, in RPBE."], "by_quantity": ["bulk modulus: RPBE, Hill's mean"], "in_general": "The cell is strained slightly along each independent direction, its atoms are relaxed, and the elastic constants are read from the stresses, in the ground state's own method and magnetic order. The moduli are Hill's means for a dense polycrystal at 0 K. They say how a perfect crystal gives at first, and nothing of when it yields or breaks. Our DFT code, VASP or ABINIT gives the forces and stresses, and our own scripts fit the constants to them. Outside our DFT code they also relax the atoms, and they correct VASP's stress for its cutoff."}, "notes": ["Our DFT code strained the relaxed crystal, in RPBE."], "structure": {"cell": {"a": 5.048, "c": 17.098}, "sites": [["Cd", "6b", 0, 0, 0], ["C", "6a", 0, 0, 0.25], ["O", "18e", 0.2579, 0, 0.25]], "relaxed_in": "RPBE", "starting_structure": "a measured one from the Crystallography Open Database"}, "values": {"bulk_modulus_in_GPa": 76, "shear_modulus_in_GPa": 28, "Young's_modulus_in_GPa": 75}, "notes_on_the_results": {"notes": ["Elastic constants in GPa (atoms relaxed under strains of about 1%, x along a and y in the plane of a and b): C₁₁ = 139, C₁₂ = 70.6, C₁₃ = 52.3, C₃₃ = 85.0, C₄₄ = 23.5, C₁₄ = 3.8.", "A polycrystal, by Hill's mean: bulk modulus 75.9 GPa, shear modulus 28.0 GPa, Young's modulus 74.7 GPa, Poisson's ratio 0.34."]}, "run_times": {"this_calculation": ["Our DFT code, RPBE relaxation in a fixed cell for the elastic constants, 2 runs (10 atoms, 196 k-points): 4 s (4 steps) and 5 s (5 steps) on 16 vCPUs (AMD EPYC).", "Our DFT code, RPBE relaxation in a fixed cell for the elastic constants, 2 runs (10 atoms, 196 k-points, 5 steps): 18 to 19 s each on 4 vCPUs (AMD EPYC).", "Together these used 4.9 vCPU-minutes."]}}